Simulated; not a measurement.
{"formula": "Li2CoW2O8", "space_group": "P-1", "property": "effective masses", "method": {"name": "r²SCAN+U without spin–orbit coupling or phonons, as the bare bands' conductivity masses, averaged over each edge's carriers at 300 K", "program": "The DFT code and BoltzTraP2 26.3.1"}, "notes": ["A carrier's mass is the harmonic mean over directions.", "The distance to the next band is the least at one k-point, among the states within 0.1 eV of the edge.", "Spin–orbit coupling on its heavy atoms can change the masses markedly.", "The moments are held in their order, which a real crystal may have lost at 300 K. Another order, even of nearly the same energy, can halve or double a heavy mass.", "These masses can depend strongly on the U, and with the same U two codes differed by a quarter in one of our tests. Real carriers in such a crystal may hop as small polarons, which are left out.", "The remaining notes are on the crystal's structure and ground state.", "In our tests on oxides, the gap in r²SCAN with a U missed measured ones by 0.5 eV on average, and was about as often too wide as too narrow.", "r²SCAN+U can choose the wrong magnetic order, or give one to a crystal that really has none."], "caution": "Some of these results are doubtful; see the notes after them.", "values": {"electron_mass_mₑ": 6.8, "electron_masses_by_direction_mₑ": {"at 11° from [101]": 3.9, "at 10° from the normal to the ac plane": 6.6, "at 7° from [10−1]": 31}, "electron_density_of_states_mass_mₑ": 7.2, "effective_density_of_conduction_states_at_300_K_per_cm3": 4.8e+20, "distance_to_the_next_conduction_band_of_its_spin_eV": 0.16, "hole_mass_mₑ": 6.8, "hole_masses_by_direction_mₑ": {"at 17° from b": 3.6, "at 14° from [111]": 8.8, "at 22° from a": 19}, "hole_density_of_states_mass_mₑ": 7.6, "effective_density_of_valence_states_at_300_K_per_cm3": 5.3e+20, "distance_to_the_next_valence_band_of_its_spin_eV": 0.08}, "structure": {"cell": {"a": 4.924, "b": 5.623, "c": 5.865, "alpha": 108.88, "beta": 91.54, "gamma": 115.61}, "sites": [["Li", "2i", 0.4692, 0.9301, 0.2549], ["Co", "1a", 0, 0, 0], ["W", "2i", 0.2366, 0.4657, 0.6658], ["O", "2i", 0.0137, 0.7522, 0.1922], ["O", "2i", 0.0507, 0.7215, 0.6663], ["O", "2i", 0.4571, 0.2769, 0.5432], ["O", "2i", 0.4697, 0.2414, 0.0781]], "relaxed_in": "r²SCAN+U (U = 2.3 eV on Co and 3 eV on W)", "starting_structure": "a measured one from the Crystallography Open Database"}, "ground_state": {"method": "r²SCAN+U", "program": "dft", "energy_above_hull_meV_per_atom": 0, "magnetic_order": "antiferromagnetic"}, "notes_on_the_results": {"notes": ["The magnetic cell is twice as large as the crystal's primitive cell. That folds the bands, so the next band can be the same one, brought from another wavevector."], "on_the_method": {"known_error": "We have no test on magnets or on bands as narrow as its electrons' and holes', whose masses depend strongly on the functional and the U, and whose real carriers often hop as small polarons."}}, "run_times": {"this_property": ["r²SCAN+U single point with band energies, 5 runs (26 atoms, 168 k-points, spin-polarised): from 20 s (bands at 1 k-point) to 74 s (bands at 320 k-points) on 16 vCPUs (AMD EPYC), summing to 4.1 min.", "BoltzTraP2, band interpolation and Boltzmann transport (26 atoms, 18 bands, 376 irreducible k-points): 7 s on 4 vCPUs (Intel Xeon).", "Together these used 66 vCPU-minutes."]}}